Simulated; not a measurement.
{"formula": "Ba2Mg4InGa3", "space_group": "P-4m2", "property": "optical response and colour of a metal", "method": {"name": "r²SCAN", "program": "dft", "known_error": "In our tests on 21 metals, its reflectance near 633 nm missed the measured one by 4 percentage points in the median, but by 19 to 28 in copper, TiN and AuAl₂, and in an earlier test by 38 in VN."}, "notes": ["The spectrum is that of independent particles, without local fields or spin–orbit coupling. The free electrons' damping isn't calculated, but taken as 0.1 eV. The transitions between bands are smeared by 0.1 eV, and their lifetimes, which would smooth peaks and dips, are left out.", "A reflectance is a flat surface's at normal incidence, and the colour is that of its mirror reflection in daylight. They and ε are means over polarisations. The film is free-standing and has that mean ε, and the sunlight is AM1.5G. The sphere is far smaller than the wavelength, and a value for a range is a mean over photon energy. The dip is the lowest clear local minimum from 390 to 750 nm, and its place is only rough.", "The lowest plasmon is taken as the first energy at which ε₁ rises through zero with an ε₂ under 2, or under 5 if that zero is sharp. The strongest peak of energy loss can lie far higher. Over 8 eV ε₁ often grazes zero, so the plasmon can be many eV wide, and another zero could have counted. Its energy hasn't been tested against measurement."], "structure": {"cell": {"a": 4.773, "c": 11.823}, "sites": [["Ba", "2g", 0, 0.5, 0.2462], ["Mg", "1a", 0, 0, 0], ["Mg", "1b", 0.5, 0.5, 0], ["Mg", "2g", 0, 0.5, 0.6377], ["In", "1c", 0.5, 0.5, 0.5], ["Ga", "1d", 0, 0, 0.5], ["Ga", "2g", 0, 0.5, 0.8718]], "relaxed_in": "r²SCAN", "starting_structure": "a calculated one from the Alexandria database"}, "values": {"unscreened_plasma_energy_of_free_electrons_eV": 4.42, "least_unscreened_plasma_energy_over_polarisations_eV": 3.76, "polarisation_of_plasmon_and_onset": "across c", "lowest_plasmon_eV": 10.74, "interband_onset_eV": null, "reflectance_percent": {"450 nm": 52, "550 nm": 48, "633 nm": 46, "650 nm": 45}, "permittivity_at_633_nm": {"ε1": 1.4, "ε2": 13}, "dip_in_reflectance": {"wavelength_nm": 690, "reflectance_percent": 43}, "interband_ε2": {"0.5 eV": 57, "0.75 eV": 36, "1 eV": 26, "1.25 eV": 14, "1.5 eV": 8.9, "2 eV": 13, "3 eV": 14, "5 eV": 3.6}, "colour_CIELAB": {"L*": 75, "a*": 0, "b*": -4, "C*": 4}, "sunlight_absorbed_by_an_opaque_piece_percent": 40, "daylight_through_a_10_nm_film_percent": 30, "width_of_hyperbolic_range_eV": 0.0, "absorption_of_a_small_sphere_in_water_um2_per_um3": {"400 to 700 nm": 17, "700 to 1350 nm": 9.1}, "mean_interband_ε2_from_800_to_2500_nm": 26}, "ground_state": {"method": "r²SCAN", "program": "dft", "energy_above_hull_meV_per_atom": 71, "magnetic_order": "none"}, "notes_on_the_results": {"notes": ["The free electrons' plasma energy is 4.42 eV (4.7 across c and 3.8 along c). The plasmon is given for light polarised across c, where the crystal conducts best. That polarisation's ε₁ first rises through zero at 1.90 eV, but with an ε₂ of 12 that is too damped to count as a plasmon. The lowest zero that is sharp, or has little loss, is the plasmon at 10.74 eV.", "Up to 8 eV, the mean ε₂ of the transitions between bands has a local peak of 15 at 2.6 eV. For light polarised across c, the ε₂ of the transitions between bands is already over 1 at 0.3 eV, the lowest energy that is looked at, so no onset is given. A clear window, in which it stays under 1 just above the plasmon, is looked for only where the plasmon lies under 5 eV.", "At 633 nm, depending on the polarisation, it reflects 46% across c and 44% along c, a contrast of 2 points.", "Between 0.5 and 5 eV, a small sphere of it in water absorbs with its most prominent peak at 1.68 eV, where its cross-section for each volume is 18 μm² per μm³ and ε is −4.4 + 9.2i for the polarisation that absorbs most. By 5 eV that cross-section has risen further, to 147. The sphere's plasmon needs ε₁ near −3.5 and a small ε₂.", "From 2.19 eV to 2.88 eV, ε₁ is negative for one polarisation and positive for another, and that is the widest of several such stretches. But to count as hyperbolic it has to be larger in size than ε₂ in both, and no such range is 0.05 eV wide. Within that stretch it comes nearest at 2.64 eV, where ε is −3.0 + 16i across c and 1.6 + 14i along c."]}, "run_times": {"this_property": ["r²SCAN single point with independent-particle optics (10 atoms, 256 k-points, 128-point k-mesh for the optics, 142 bands, k·p interpolation between the k-points): 2.0 min on 4 vCPUs (AMD EPYC)."]}}